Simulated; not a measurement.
{"material": "amorphous SiO₂/largely crystalline HfO₂ with an oxide layer of Pa, at 3.6×10¹⁴ cations/cm²", "family": "thinner and thicker dipole layers between amorphous silica and largely crystalline hafnia", "design": {"dopant": "Pa", "codopant": null, "share": 50, "cations": 4}, "added_cations_1e14_per_cm2": {"Pa": 3.63}, "method": "Learned potentials made this structure. NEP89 quenched the two films, and PET-MAD relaxed them, and then, with every mass set to 25 u, melted the middle of the stack at 5000 K, held it at 3200 K for 4.5 ps, cooled it to 1400 K in 9 ps and then to 100 K, and relaxed it. r²SCAN at 500 eV (PAW, Γ point, dipole correction) then relaxed it for up to 12 steps, towards 0.12 eV/Å. Atoms tagged 0 stayed where the potentials put them, and those tagged 2 moved as one body. The undoped stacks' and crystalline oxides' values were calculated beforehand in the DFT code, with the same PAW files. A threshold shift is the vacuum step of a blank, which is the same stack with a layer of HfO₂, less this stack's. The blank's layer has as many cations as this one. What HSE06 adds to the blank is taken from a blank with eight. No cell was tested for whether bonds still join the silica to the hafnia.", "check_against_measurements": "At this dose the method failed its check. With La, Al and Y, mean shifts from the blank were 0.165 V off, where predicting no shift gives 0.166, though the three came out in the measured order. From the stack with no layer, which wasn't the check's zero, they were 0.05 V off. The measured values were interpolated or scaled from other doses, and the other elements and quantities are unchecked at this one. No measured shift was compared for Pa.", "limits": "There is no silicon channel, gate metal or fixed charge, and the layer was put at the interface by hand. The potentials have no explicit long-range electrostatics. PET-MAD's energies favour large dipoles more than r²SCAN's do, so it probably exaggerates differences between layers. The slab's free faces can set its gap. The melt's height is fixed by an assumed volume for each oxide, which the added thickness mostly repeats.", "note": "This is one small glass. Its step scatters from glass to glass by 0.6 to 1.2 V, depending on the layer, so only the mean of many is a prediction. A state's shares are as the DFT code divides it among the atoms, and another division would give other shares.", "zero_of_the_shifts": "The blank only adds HfO₂ to HfO₂, which should shift nothing, yet its vacuum step lies 0.21 ± 0.05 V from that of the stack with no layer, for an unknown cause. So the zero of these shifts is unsure by about that much, and those from the blank were mostly more negative than the measured ones.", "threshold_shift_of_all_cells_V": {"mean": -0.233, "standard_error": 0.067, "cells": 126, "mean_from_the_stack_with_no_layer": -0.027}, "r2SCAN": {"vacuum_step_hafnia_less_silica_eV": -1.131, "slab_gap_eV": 2.921, "highest_filled_state_shares": {"Si": 0.0, "O": 0.94, "Hf": 0.04, "Pa": 0.02}, "lowest_empty_state_shares": {"Si": 0.0, "O": 0.13, "Hf": 0.01, "Pa": 0.86}, "threshold_shift_V": -1.276, "largest_force_left_eV_per_angstrom": 0.183, "dopants": {"Pa": {"effective_coordination_number": 5.37, "oxygen_bond_angstrom": 2.168, "share_of_its_oxygens_on_Si": 0.43, "share_of_its_oxygens_on_Hf": 0.57}}, "Si_O_Si_bridges": 40, "oxygens_on_one_Si": 16, "O_O_bonds": 0}, "structure_from_the_learned_potentials": {"cell_angstrom": [10.5, 10.5, 28.0], "elements": "Si O O O O O Si O O O O O Si Si O Si O O O Si O O O Si O Si Si Si O O Si Si O Si Si Si O O O Si Si O Si O O Si O O O O O Si O Si O O O O Si O Si O Si O O O O O O O O O O O O O O O Hf Hf O O O O O Hf Hf Hf Hf O O O O O O O Hf O Hf Hf O Hf O Hf Hf O O O O O Hf O O O O O O Hf O O O Hf O O Hf Hf O Hf O O Hf O Hf Hf O Hf O O O O O O Hf Hf O O Pa O Pa O O Pa O O O O Pa O", "tags": "11011111001111111000010010000111011000100000100000101010101000101110011111122212122121211121221121222221222111211212211212111112221221221112221111111111111111", "positions_angstrom": [[6.382, 0.875, 15.093], [3.137, 4.471, 15.277], [5.498, 1.942, 7.644], [6.817, 7.78, 13.832], [2.876, 1.855, 15.409], [5.384, 7.248, 11.735], [2.142, 6.376, 9.21], [8.246, 5.534, 15.697], [8.62, 5.064, 6.545], [3.021, 6.167, 7.851], [1.593, 10.299, 10.425], [10.101, 6.565, 11.186], [4.652, 7.75, 10.391], [2.854, 3.145, 14.415], [9.624, 2.366, 12.541], [0.508, 7.094, 12.444], [1.253, 3.157, 13.94], [2.45, 4.68, 5.642], [6.457, 4.384, 7.873], [3.416, 8.642, 6.106], [3.221, 0.674, 7.284], [8.637, 5.871, 8.93], [1.993, 8.897, 6.901], [6.089, 3.212, 6.822], [9.923, 7.79, 13.404], [8.752, 9.887, 7.167], [2.376, 6.126, 6.336], [6.188, 8.374, 7.656], [5.011, 3.895, 5.819], [3.23, 1.71, 9.66], [0.603, 1.929, 12.999], [2.455, 9.385, 11.439], [9.232, 0.253, 5.867], [9.866, 5.498, 9.991], [8.817, 3.747, 12.204], [0.744, 7.982, 7.428], [3.233, 3.182, 7.637], [9.786, 8.64, 7.339], [1.162, 7.672, 8.963], [7.53, 5.58, 7.66], [8.826, 3.444, 6.446], [0.48, 1.343, 7.484], [0.002, 1.269, 5.925], [3.533, 9.895, 5.075], [0.957, 5.247, 9.467], [3.462, 3.5, 6.038], [7.404, 2.807, 5.974], [4.726, 8.61, 7.039], [8.807, 0.345, 8.486], [3.287, 2.171, 5.131], [1.078, 5.189, 19.003], [3.953, 1.818, 8.186], [9.342, 4.167, 10.736], [2.821, 0.724, 5.678], [1.712, 1.971, 11.827], [9.991, 2.781, 5.518], [3.85, 9.116, 10.663], [9.069, 2.975, 7.988], [5.417, 7.149, 13.361], [6.768, 6.92, 7.238], [9.789, 1.638, 8.545], [0.836, 6.633, 6.498], [1.728, 1.398, 10.32], [7.237, 9.408, 6.993], [3.435, 6.633, 10.174], [0.246, 1.896, 9.817], [9.163, 4.796, 13.407], [3.229, 7.18, 5.424], [1.272, 0.677, 5.164], [6.203, 0.714, 16.73], [1.42, 6.132, 13.417], [5.798, 8.13, 9.259], [3.932, 3.013, 13.229], [8.891, 3.682, 17.423], [8.911, 1.903, 19.265], [10.068, 5.387, 22.876], [2.011, 5.393, 22.915], [7.579, 3.645, 21.107], [9.612, 0.196, 15.345], [0.863, 0.137, 22.496], [8.977, 5.211, 19.342], [10.105, 3.636, 20.918], [2.012, 8.886, 22.915], [3.47, 7.015, 17.093], [4.812, 5.399, 22.857], [10.2, 0.147, 18.766], [3.443, 8.892, 21.38], [2.152, 1.671, 17.405], [10.362, 3.552, 18.856], [6.132, 1.821, 19.107], [4.814, 1.898, 22.858], [3.738, 5.366, 19.222], [10.105, 7.139, 20.919], [4.854, 7.144, 20.898], [0.936, 8.966, 18.724], [7.214, 3.493, 12.138], [8.696, 5.394, 21.403], [8.866, 8.734, 15.759], [8.695, 1.895, 21.402], [0.863, 7.139, 22.497], [7.581, 7.146, 21.107], [6.104, 0.147, 22.49], [4.812, 8.896, 22.854], [4.841, 0.11, 18.682], [0.864, 3.638, 22.497], [2.325, 0.139, 21.097], [4.852, 3.642, 20.902], [0.649, 0.406, 16.838], [5.437, 5.58, 13.791], [6.352, 3.752, 17.363], [6.105, 3.646, 22.49], [0.543, 5.956, 16.165], [6.155, 9.142, 18.652], [7.252, 5.396, 22.92], [3.623, 2.102, 18.868], [2.327, 3.642, 21.1], [10.068, 8.895, 22.875], [8.493, 7.2, 14.578], [8.656, 0.24, 17.334], [2.014, 1.888, 22.915], [0.957, 1.76, 19.08], [6.105, 7.146, 22.487], [6.188, 5.522, 19.157], [9.044, 7.082, 17.72], [4.858, 7.174, 18.666], [7.493, 2.044, 17.723], [6.49, 7.144, 17.238], [3.444, 1.891, 21.383], [7.255, 1.898, 22.925], [7.577, 0.148, 21.108], [5.016, 3.81, 18.893], [7.252, 8.898, 22.921], [3.443, 5.394, 21.382], [7.832, 8.723, 17.614], [2.324, 7.142, 21.096], [8.695, 8.897, 21.401], [8.884, 9.065, 19.299], [1.768, 8.602, 15.303], [9.349, 2.248, 15.366], [4.852, 0.145, 20.902], [10.072, 1.888, 22.871], [10.103, 0.135, 20.916], [7.656, 5.454, 17.758], [5.772, 3.693, 13.452], [6.358, 2.488, 14.845], [4.13, 7.815, 14.136], [10.06, 4.145, 15.454], [0.991, 3.33, 17.017], [0.469, 7.037, 18.697], [0.495, 0.579, 13.884], [2.856, 10.123, 12.819], [2.519, 6.557, 15.287], [1.588, 8.096, 11.787], [5.122, 0.154, 14.394], [3.495, 0.012, 17.109], [7.771, 0.287, 14.57], [3.19, 10.028, 14.873], [3.763, 8.876, 19.308]]}, "structure_after_r2SCAN": {"cell_angstrom": [10.5, 10.5, 28.0], "elements": "Si O O O O O Si O O O O O Si Si O Si O O O Si O O O Si O Si Si Si O O Si Si O Si Si Si O O O Si Si O Si O O Si O O O O O Si O Si O O O O Si O Si O Si O O O O O O O O O O O O O O O Hf Hf O O O O O Hf Hf Hf Hf O O O O O O O Hf O Hf Hf O Hf O Hf Hf O O O O O Hf O O O O O O Hf O O O Hf O O Hf Hf O Hf O O Hf O Hf Hf O Hf O O O O O O Hf Hf O O Pa O Pa O O Pa O O O O Pa O", "tags": "11011111001111111000010010000111011000100000100000101010101000101110011111122212122121211121221121222221222111211212211212111112221221221112221111111111111111", "positions_angstrom": [[6.408, 1.371, 15.181], [3.065, 5.148, 15.117], [5.498, 1.942, 7.644], [6.624, 8.464, 13.736], [2.968, 2.562, 15.323], [5.412, 7.278, 11.704], [2.142, 6.402, 9.214], [8.51, 6.355, 15.546], [8.62, 5.064, 6.545], [3.021, 6.167, 7.851], [1.564, 10.387, 10.63], [10.095, 6.671, 11.2], [4.628, 7.802, 10.396], [2.891, 3.803, 14.272], [9.719, 2.442, 12.518], [0.281, 7.362, 12.508], [1.317, 3.695, 13.731], [2.45, 4.68, 5.642], [6.457, 4.384, 7.873], [3.416, 8.642, 6.106], [3.221, 0.674, 7.284], [8.635, 5.913, 8.929], [1.993, 8.897, 6.901], [6.089, 3.212, 6.822], [9.607, 8.289, 13.133], [8.752, 9.887, 7.167], [2.376, 6.126, 6.336], [6.188, 8.374, 7.656], [5.011, 3.895, 5.819], [3.244, 1.684, 9.652], [0.762, 2.325, 12.956], [2.478, 9.482, 11.611], [9.232, 0.253, 5.867], [9.859, 5.578, 10.012], [8.808, 3.76, 12.188], [0.744, 7.982, 7.428], [3.233, 3.182, 7.637], [9.786, 8.64, 7.339], [1.169, 7.702, 8.966], [7.53, 5.58, 7.66], [8.826, 3.444, 6.446], [0.48, 1.343, 7.484], [0.002, 1.269, 5.925], [3.533, 9.895, 5.075], [0.944, 5.299, 9.498], [3.462, 3.5, 6.038], [7.404, 2.807, 5.974], [4.726, 8.61, 7.039], [8.807, 0.345, 8.486], [3.287, 2.171, 5.131], [1.185, 5.915, 19.11], [3.953, 1.818, 8.186], [9.337, 4.245, 10.746], [2.821, 0.724, 5.678], [1.825, 2.244, 11.756], [9.991, 2.781, 5.518], [3.806, 9.138, 10.747], [9.069, 2.975, 7.988], [5.46, 7.437, 13.327], [6.768, 6.92, 7.238], [9.789, 1.638, 8.545], [0.836, 6.633, 6.498], [1.745, 1.459, 10.344], [7.237, 9.408, 6.993], [3.418, 6.677, 10.186], [0.255, 1.903, 9.813], [9.056, 4.835, 13.378], [3.229, 7.18, 5.424], [1.272, 0.677, 5.164], [6.397, 1.174, 16.834], [0.848, 6.451, 13.761], [5.764, 8.186, 9.256], [4.013, 3.662, 13.128], [9.031, 4.485, 17.269], [9.007, 2.72, 19.195], [10.159, 6.156, 22.829], [2.102, 6.162, 22.868], [7.67, 4.414, 21.06], [9.732, 0.942, 15.36], [0.954, 0.907, 22.449], [9.106, 5.989, 19.241], [10.196, 4.406, 20.872], [2.103, 9.656, 22.868], [3.698, 7.776, 17.023], [4.904, 6.168, 22.81], [10.379, 0.856, 18.743], [3.534, 9.661, 21.334], [2.265, 2.49, 17.391], [10.469, 4.326, 18.781], [6.259, 2.576, 19.031], [4.905, 2.668, 22.812], [3.88, 6.114, 19.167], [10.196, 7.908, 20.872], [4.945, 7.913, 20.852], [1.018, 9.685, 18.706], [7.221, 3.437, 12.113], [8.787, 6.164, 21.356], [8.966, 9.513, 15.714], [8.786, 2.664, 21.356], [0.954, 7.909, 22.451], [7.672, 7.916, 21.061], [6.195, 0.916, 22.444], [4.904, 9.665, 22.808], [4.954, 0.838, 18.646], [0.956, 4.408, 22.451], [2.416, 0.908, 21.05], [4.944, 4.411, 20.855], [0.848, 1.136, 16.787], [5.913, 5.964, 13.872], [6.501, 4.509, 17.317], [6.196, 4.415, 22.443], [0.761, 6.73, 16.494], [6.239, 9.795, 18.707], [7.344, 6.166, 22.873], [3.753, 2.885, 18.818], [2.418, 4.411, 21.053], [10.159, 9.664, 22.828], [8.329, 8.078, 14.564], [8.863, 1.022, 17.296], [2.106, 2.657, 22.868], [1.072, 2.522, 19.042], [6.196, 7.916, 22.44], [6.338, 6.334, 19.046], [9.078, 7.91, 17.703], [4.984, 7.955, 18.6], [7.629, 2.797, 17.668], [6.638, 7.944, 17.048], [3.536, 2.661, 21.336], [7.347, 2.667, 22.878], [7.668, 0.917, 21.062], [5.155, 4.586, 18.855], [7.344, 9.667, 22.874], [3.534, 6.163, 21.336], [7.893, 9.561, 17.592], [2.416, 7.911, 21.049], [8.786, 9.667, 21.354], [8.952, 9.882, 19.261], [1.812, 9.236, 15.339], [9.543, 2.936, 15.32], [4.943, 0.914, 20.855], [10.164, 2.658, 22.824], [10.194, 0.904, 20.869], [7.778, 6.25, 17.643], [5.915, 4.082, 13.435], [6.23, 2.991, 15.0], [4.048, 7.896, 13.987], [10.155, 4.899, 15.289], [1.095, 4.076, 16.948], [0.464, 7.728, 18.706], [0.831, 1.092, 14.015], [2.966, 10.336, 12.895], [2.514, 7.21, 15.387], [1.586, 8.205, 12.03], [5.135, 0.577, 14.589], [3.588, 0.807, 17.081], [7.836, 0.984, 14.587], [3.073, 10.784, 14.946], [3.854, 9.649, 19.249]]}, "run_times": ["melt and quench of 2 cells with the learned potential PET-MAD, 64 runs (158 atoms): 2,570 to 5,644 s each on 4 vCPUs (AMD EPYC, Intel Xeon).", "r²SCAN relaxation, 128 runs (158 atoms): 248 to 4,506 s each on 16 vCPUs (AMD EPYC, Intel Xeon).", "HSE06 single point, 4 runs (158 atoms): 393 to 903 s each on 16 vCPUs (AMD EPYC, Intel Xeon)."]}